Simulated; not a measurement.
{"step": "Cu(P(CH3)3)(acac)* → Cu(P(CH3)3)* + acac*", "abbreviations": {"acac": "acetylacetonate, C5H7O2"}, "face": "η₂-CuAl(001)", "about": "Part of a network of reactions for the thermal atomic layer deposition of CuAl on itself. The slab was cut from the crystal at rev-vdW-DF2's lattice (a = 12.064, b = 4.085, c = 6.914 Å), and is 11.3 Å thick, with its lowest 70% of atoms held and Al and Cu outermost. That cell is monoclinic, with β = 124.9°. In rev-vdW-DF2 it had the lowest surface energy of 43 endings of 6 low-index faces that aren't polar, each in its smallest cell, at chemical potentials midway between those of the film's equilibria with its two neighbouring solids. In rev-vdW-DF2's tests of this slab with Cl, CO and an adatom, a finer k-mesh than the energies' moved an energy of adsorption by up to 0.02 eV (1.6%), a wider cell (where the site was the same) by 0.01 eV (1.1%), and more held layers by 0.05 eV (3.6%), where the percentages are of those energies' mean size. The film is taken to be this form of the crystal, though it may grow in another, or be amorphous.", "method": "Plane-wave PAW DFT in our DFT code. rev-vdW-DF2 made the structures and vibrations, from starts that learned potentials proposed, and r²SCAN+rVV10, optB88-vdW and RPBE are single points on those structures. optB88-vdW is close kin to rev-vdW-DF2, so their agreement shows little, and RPBE has no dispersion, so it binds large fragments too weakly. A star marks what is adsorbed. Each fragment is alone in its cell on a clean face, where a film that grows is crowded and rough. Energies are electronic, with no zero-point energy unless they say so. The slab is Al72Cu66, with its lowest 96 atoms held, in a cell of 1.48 nm² by 30 Å, with a dipole correction. Its k-mesh is 2×2 shifted for structures and 3×3 shifted for energies, which are extrapolated from a Gaussian smearing of 0.2 eV. Each energy had a search for lower electronic states. rev-vdW-DF2's also tested for a magnet, and the other methods have spin only where it found one. Wavenumbers are with the slab held still, so by the reduced mass the stretch of a bond to one of its atoms is too low, by up to about half where that atom is much the lighter. Reactants and products are each at their lowest found, and apart, from runs that aren't among those timed here. For a metal complex that any cycle doses, a whole silane, H2, O2, O3 and N2O, that is only among the forms in which it lands from the gas. Free molecules and solids were relaxed in rev-vdW-DF2 too, in cells and meshes of their own, and each method has one cutoff for them and the slab. Atoms count as bonded within 1.22 times the sum of their covalent radii plus 0.1 Å, and hollows of different stacking aren't told apart.", "search": "The learned potential PET-MAD began 32 scans, and refined the lowest, which it also tried at 24 other places. Another learned potential climbed from 32 copies of the lowest tops. DFT tried 4 of the lowest paths, and a lower one may exist. Moves between sites and conformers are taken to be faster than the step. One calculator jumped between all these structures, which is the likely cause of any warning on its trajectory's energy.", "known_errors": ["Against 15 barriers of small molecules on Ru, Rh, Ir and NiAl, derived from measurements (three are those of functionals that match molecular beams, one of them RPBE), the mean absolute error was 0.41 eV (46% of the mean size) in rev-vdW-DF2, 0.50 (55%) in r²SCAN+rVV10, 0.35 (39%) in optB88-vdW and 0.16 (18%) in RPBE. On average rev-vdW-DF2 put the 7 from the gas 0.56 eV (77%) too low, the 5 splittings on the surface 0.29 eV (31%) too low and the 3 recombinations 0.28 eV (22%) too high. In rev-vdW-DF2, 29 differences between them of over 0.2 eV (0.87 on average) were 58% off, and 86% had the right sign. So rev-vdW-DF2 missed our pass mark (0.2 eV and 25%, with differences under 50% off and 85% right in sign). RPBE met it. Trends between faces are barely tested. No measured case had a halogen, a precursor or a large ligand, or was on Mo or a silicide.", "In all 26 whole reactions that were checked against tabulated enthalpies (of metal halides, carbonyls and RuO₄), all four methods put the way from the gaseous precursor to the film too far uphill, by a mean 1.6 to 1.9 eV a molecule (47% to 57% of the mean size). Their spread doesn't show this error, and how it's shared among the steps is unknown.", "A random 162 steps were searched again on PET-MAD alone, about three times as hard and from another seed. In rev-vdW-DF2 its top was over 0.1 eV lower (about 14% of a typical barrier) in 24, and that much higher in 11. Only 10 of the lower ones were converged saddles that lead to the products, and those were at most 0.5 eV lower.", "As a test of the program alone, VASP made r²SCAN+rVV10 single points on the same structures for 1099 steps of smaller fragments without spin. Its barriers differed from our DFT code's by a mean 0.004 eV (0.6% of their mean size), and by at most 0.03."], "outcome": "The top is a saddle that was converged on DFT's forces, with a negative curvature along its mode. DFT relaxations from its two sides gave the structures before and after it. Those could stop at 0.05 eV/Å, so either may be a shelf and no true minimum.", "top_above_the_reactants_eV": {"rev-vdW-DF2": 0.29, "r²SCAN+rVV10": 0.43, "optB88-vdW": 0.24, "RPBE": 0.07, "range": "0.36 eV, 140% of their mean size (0.19 eV without RPBE)"}, "top_above_the_free_molecule_eV": {"rev-vdW-DF2": -2.98, "r²SCAN+rVV10": -3.18, "optB88-vdW": -3.25, "RPBE": -1.26, "range": "1.99 eV, 75% of their mean size (0.27 eV without RPBE)", "signs": "agree"}, "reaction_energy_eV": {"rev-vdW-DF2": -0.61, "r²SCAN+rVV10": -0.53, "optB88-vdW": -0.61, "RPBE": -0.96, "range": "0.43 eV, 63% of their mean size (0.08 eV without RPBE)", "signs": "agree"}, "rates": {"about": "By transition-state theory, at kT/h over the highest in free energy of the top and the two sides, with no tunnelling, diffusion or count of equivalent paths. Where two fragments meet, a constant is per site, and is to be multiplied by both coverages. The adsorbate's atoms vibrate harmonically on a rigid slab, with imaginary modes and those under 50 cm⁻¹ raised to that, which understates the entropy of what is loosely bound.", "°C": [200, 300, 400], "forward": {"rev-vdW-DF2_zero_point_change_to_the_top_eV": 0.02, "rev-vdW-DF2_prefactor_over_the_top_at_300_°C_per_s": "2.9e+12", "log10_rate_constant_per_s": {"rev-vdW-DF2": [9.2, 9.8, 10.2], "r²SCAN+rVV10": [7.8, 8.6, 9.2], "optB88-vdW": [9.7, 10.2, 10.5], "RPBE": [11.5, 11.7, 11.8], "range": [3.7, 3.1, 2.6], "range_without_RPBE": [1.9, 1.6, 1.3]}}, "backward": {"rev-vdW-DF2_zero_point_change_to_the_top_eV": -0.02, "rev-vdW-DF2_prefactor_over_the_top_at_300_°C_per_s": "1.3e+12", "log10_rate_constant_per_s": {"rev-vdW-DF2": [2.7, 4.4, 5.5], "r²SCAN+rVV10": [2.2, 3.9, 5.2], "optB88-vdW": [3.3, 4.9, 5.9], "RPBE": [1.4, 3.3, 4.6], "range": [1.9, 1.6, 1.3], "range_without_RPBE": [1.1, 1.0, 0.7]}}, "from_the_gas": {"about": "Of an ideal gas that is trapped at every collision, and then either leaves or takes this step, on 15 sites a nm².", "collisions_per_site_and_s_at_10_Pa": [5200.0, 4700.0, 4400.0], "log10_chance_per_collision": {"rev-vdW-DF2": [0.0, 0.0, 0.0], "r²SCAN+rVV10": [0.0, 0.0, 0.0], "optB88-vdW": [0.0, 0.0, 0.0], "RPBE": [0.0, 0.0, 0.0], "range": [0.0, 0.0, 0.0], "range_without_RPBE": [0.0, 0.0, 0.0]}}}, "in_rev-vdW-DF2": {"apart": {"Cu(P(CH3)3)(acac)*": "Cu to 2 Al and 2 Cu; O to 1 Al (×2)", "Cu(P(CH3)3)*": "Cu to 3 Al and 2 Cu", "acac*": "O to 1 Al (×2)"}, "along_the_path": {"before": {"eV_against_the_top_on_the_structures_mesh": -0.27, "parting_Cu1–O7_Å": 2.21, "bonded": "Cu to 2 Al and 2 Cu; O to 1 Al (×2)"}, "top": {"eV_against_the_top_on_the_structures_mesh": 0.0, "parting_Cu1–O7_Å": 3.0, "bonded": "Cu to 1 Al and 1 Cu; O to 1 Al (×2)"}, "after": {"eV_against_the_top_on_the_structures_mesh": -0.32, "parting_Cu1–O7_Å": 4.56, "bonded": "Cu to 2 Al and 2 Cu; O to 1 Al (×2)"}}, "at_the_top": {"bonds_to_the_slab_Å": {"Cu1–Cu(s)": [2.33], "Cu1–Al(s)": [2.43], "O7–Al(s)": [1.81], "O15–Al(s)": [1.84]}, "own_bonds_Å": {"C2–C6": 1.5, "C6–O7": 1.29, "C6–C8": 1.41, "C8–C10": 1.4, "C10–C11": 1.5, "C10–O15": 1.3, "Cu1–P20": 2.2, "C16–P20": 1.83, "P20–C21": 1.84, "P20–C25": 1.83}, "bader_charge_e": -1.12, "bader_charges_e": {"Cu1": -0.14, "C2": 0.0, "C6": 0.73, "O7": -1.36, "C8": -0.05, "C10": 0.71, "C11": 0.01, "O15": -1.34, "C16": -0.55, "P20": 1.56, "C21": -0.53, "C25": -0.54}, "work_function_eV": {"clean": 4.1, "with_it": 2.85}, "d_band_centre_of_the_bonded_atoms_when_clean_eV": -3.42, "largest_move_of_a_slab_atom_Å": 0.39, "wavenumbers_cm-1": "34i 35 38 51 61 70 71 93 101 108 113 122 136 147 163 175 189 192 211 227 229 244 247 253 327 340 358 441 477 504 602 618 646 710 711 774 792 823 828 921 932 933 935 941 988 1000 1005 1010 1178 1249 1262 1266 1285 1336 1338 1358 1386 1392 1402 1403 1406 1408 1410 1414 1426 1428 1457 1511 2877 2908 2927 2933 2937 2963 2964 3003 3010 3019 3030 3032 3033 3036 3037 3098", "structure_Å": "Cu1 0.00 0.00 1.91; C2 -2.93 3.89 3.30; H3 -3.65 4.08 4.11; H4 -1.91 4.15 3.64; H5 -3.15 4.56 2.45; C6 -2.96 2.47 2.83; O7 -2.11 2.14 1.91; C8 -3.86 1.54 3.38; H9 -4.48 1.88 4.21; C10 -4.00 0.20 3.00; C11 -4.91 -0.72 3.76; H12 -5.45 -0.21 4.57; H13 -4.35 -1.57 4.17; H14 -5.64 -1.15 3.04; O15 -3.37 -0.34 2.00; C16 -1.39 -2.77 3.32; H17 -0.90 -3.40 2.56; H18 -2.35 -2.43 2.91; H19 -1.55 -3.36 4.24; P20 -0.31 -1.33 3.64; C21 -1.00 -0.62 5.19; H22 -1.11 -1.39 5.96; H23 -0.34 0.18 5.55; H24 -1.98 -0.17 4.97; C25 1.24 -2.13 4.21; H26 1.04 -2.86 5.00; H27 1.71 -2.63 3.34; H28 1.94 -1.36 4.58; Cu(s) 0.57 1.06 -0.09; Al(s) -0.14 -1.39 -0.08; Al(s) -1.48 2.45 0.25; Al(s) -3.69 -0.43 0.19"}}, "notes": ["Whatever has over nine atoms other than H is in a wider cell than the rest. Each energy is taken against its own cell's clean slab."], "run_times": ["a search for a fragment's poses with the learned potential PET-MAD (166 atoms): 3,077 s on 16 vCPUs (AMD EPYC).", "a search for a step's saddles with the learned potential PET-MAD (166 atoms): 1,507 s on 16 vCPUs (Intel Xeon).", "rev-vdW-DF2 search for a saddle and its ends in our DFT code, with the learned potential PET-MAD choosing the steps, 2 runs (166 atoms): 871 to 2,462 s each on 16 vCPUs (AMD EPYC).", "rev-vdW-DF2 relaxation of a slab in our DFT code (138 atoms): 83 s on 16 vCPUs (AMD EPYC).", "rev-vdW-DF2 single point on a slab in our DFT code, with a search for lower electronic states, 3 runs (138 to 166 atoms): 58 to 2,587 s each on 16 vCPUs (AMD EPYC, Intel Xeon).", "r²SCAN+rVV10 single point on a slab in our DFT code, with a search for lower electronic states, 2 runs (138 to 166 atoms): 311 to 563 s each on 16 vCPUs (AMD EPYC, Intel Xeon).", "optB88-vdW single point on a slab in our DFT code, with a search for lower electronic states, 2 runs (138 to 166 atoms): 198 to 238 s each on 16 vCPUs (Intel Xeon).", "RPBE single point on a slab in our DFT code, with a search for lower electronic states, 2 runs (138 to 166 atoms): 100 to 166 s each on 16 vCPUs (AMD EPYC, Intel Xeon).", "searches for saddles and their ends with a learned potential, and not DFT (166 atoms): 28 s on one shared H100.", "rev-vdW-DF2 force constants of an adsorbate by finite differences in our DFT code, 5 runs (166 atoms): 1,045 to 1,471 s each on 16 vCPUs (AMD EPYC, Intel Xeon)."]}